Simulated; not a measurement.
{"formula": "Cd2SeS", "space_group": "I-42d", "property": "band gap under pressure", "method": {"name": "r²SCAN+rVV10, from cells of slightly less and more volume with the shape and atoms relaxed, at 0 K", "program": "dft", "known_error": "In our tests of r²SCAN on nine mostly stiff crystals without moments, the gap's dE/d ln V was on average 1.0 eV from the measured one and its dE/dP 7 meV per GPa, though a soft crystal's error per GPa can be many times that."}, "notes": ["The remaining notes are on the crystal's structure and ground state.", "The gap in r²SCAN+rVV10 is typically 20 to 30% too narrow, by our tests."], "values": {"gap_slope_with_pressure_meV_per_GPa": 39.1, "gap_slope_with_log_volume_eV": -2.29, "least_direct_gap_slope_with_log_volume_eV": -2.29, "hydrostatic_bulk_modulus_GPa": 58.5}, "structure": {"cell": {"a": 5.976, "c": 11.94}, "sites": [["Cd", "8d", 0.2646, 0.25, 0.125], ["Se", "4a", 0, 0, 0], ["S", "4b", 0, 0, 0.5]], "relaxed_in": "r²SCAN+rVV10", "starting_structure": "a calculated one from the Alexandria database"}, "ground_state": {"method": "r²SCAN+rVV10", "program": "dft", "energy_above_hull_meV_per_atom": 4, "band_gap_eV": 1.24, "magnetic_order": "none"}, "notes_on_the_results": {"notes": ["With 2% less and more volume (steps of 0.02 in ln V), and the shape and atoms relaxed, the pressure changes by +1.22 and −1.12 GPa, which is a bulk modulus of 58.5 GPa. Each 1% of volume changes a by 0.34% and c by 0.33%.", "The r²SCAN+rVV10 gap changes by +46 meV when squeezed and by −46 meV when stretched, so dE/d ln V is −2.29 eV and dE/dP is 39.1 meV per GPa.", "The gap stays direct, so the least direct gap has nearly the same slope."]}, "run_times": {"this_property": ["r²SCAN+rVV10 relaxation in a fixed cell, 5 runs (8 atoms, 200 k-points): from 7 s (1 step) to 12 s (2 steps) on 16 vCPUs (AMD EPYC), summing to 45 s.", "r²SCAN+rVV10 single point with band energies, 3 runs (8 atoms, 75 k-points, bands at 37 k-points): 18 s each on 4 vCPUs (AMD EPYC), summing to 54 s.", "Together these used 16 vCPU-minutes."]}}